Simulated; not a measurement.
{"formula": "LaIr4B4", "space_group": "P4_2/n", "property": "Bader charges", "method": {"name": "r²SCAN, with Bader's analysis of the density", "program": "our DFT code", "known_error": "In our tests on over 100 crystals, our DFT code's and VASP's mean charges of an element differed by 0.01 e in the median, and by about 0.3 e at most, in perchlorates, where our DFT code's match a calculation with all the electrons."}, "notes": ["A Bader charge is not an oxidation state: in a salt it's usually smaller, and in an alloy it also counts how the atoms share the space.", "Our own script averages the atoms' charges, and gives any maximum of the density on a bond between two like atoms of a non-metal or metalloid to those atoms.", "Electrons between the atoms, as in an electride, count as an atom's unless the density has a maximum there.", "The values leave out spin–orbit coupling.", "The remaining notes are on the crystal's structure and ground state.", "A real form can lie above another if it is made at high pressure or temperature. DFT can also misrank two forms, as r²SCAN puts rutile above anatase, and hcp Co above bcc."], "caution": "The crystal's structure or ground state is in some doubt; see the notes after the results.", "structure": {"origin_choice": 2, "cell": {"a": 7.717, "c": 3.96}, "sites": [["La", "2a", 0.25, 0.25, 0.25], ["Ir", "8g", 0.0909, 0.6408, 0.1438], ["B", "8g", 0.0296, 0.9082, 0.1445]], "relaxed_in": "r²SCAN", "starting_structure": "a measured one from the Crystallography Open Database"}, "values": {"mean_charges_e": {"La": 1.7, "Ir": -0.57, "B": 0.14}, "mean_basin_volumes_Å3": {"La": 19.3, "Ir": 17.5, "B": 7.2}}, "ground_state": {"method": "r²SCAN", "program": "our DFT code", "energy_above_hull_meV_per_atom": 10, "magnetic_order": "none"}, "notes_on_the_results": {"notes": ["The remaining notes are on the crystal's structure and ground state.", "The crystal lies 10 meV per atom above another structure of this formula, one from our own calculations in space group P-1."]}, "run_times": {"this_property": ["Our DFT code, r²SCAN single point with Bader charges (18 atoms, 400 k-points): 26 s on 16 vCPUs (AMD EPYC)."]}}